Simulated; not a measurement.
{"formula": "PbMoO4", "space_group": "I4_1/a", "property": "the optical frequencies, with the atoms that move in each", "method": {"name": "lattice dynamics at Γ, starting from the crystal as relaxed in vdW-DF-cx", "program": "VASP 6.6.1", "run_in": "vdW-DF-cx", "as_run": ["VASP calculated the vibrations at Γ from displacements in vdW-DF-cx, for the relaxed crystal."], "in_general": "The harmonic frequencies at the zone centre of the primitive cell are calculated in the ground state's own method and magnetic order, for a metal or an insulator. They leave out the longitudinal shift, anharmonicity and the rest of the zone, so they can't show that a crystal is stable. Against 15 or more crystals' measurements, r²SCAN's and HSE06's highest frequency was typically 2 or 3% off, more if soft. Our DFT code gives the force constants, or VASP the forces on displaced atoms, from which our own scripts take them. The scripts impose the crystal's symmetry and the acoustic sum rule, and find the modes."}, "notes": ["VASP calculated the vibrations at Γ from displacements in vdW-DF-cx, for the relaxed crystal."], "values": {"lowest_optical_vibration_at_Γ_in_cm⁻¹": 65, "highest_vibration_at_Γ_without_the_longitudinal_shift_in_cm⁻¹": 861}, "structure": {"origin_choice": 2, "cell": {"a": 5.438, "c": 12.035}, "sites": [["Pb", "4a", 0, 0.25, 0.125], ["Mo", "4b", 0, 0.25, 0.625], ["O", "16f", 0.1408, 0.0157, 0.7069]], "relaxed_in": "vdW-DF-cx", "starting_structure": "a measured one from the Crystallography Open Database"}, "notes_on_the_results": {"notes": ["Optical vibrations at Γ in cm⁻¹, each with the element that has the largest share of its kinetic energy: 65 (×2, 98% Pb), 72 (46% Pb), 77 (43% Pb), 78 (53% Pb), 92 (×2, 40% Pb), 105 (×2, 97% O), 111 (×2, 51% Mo), 176 (100% O), 200 (×2, 82% O), 208 (100% O), 245 (85% O), 290 (×2, 82% O), 310 (100% O), 311 (100% O), 344 (97% O), 349 (×2, 93% O), 363 (96% O), 381 (100% O), 749 (×2, 77% O), 753 (81% O), 754 (×2, 77% O), 770 (75% O), 860 (100% O), 861 (100% O). In a polar crystal these are the transverse frequencies.", "Each element's frequency in cm⁻¹, if one of its atoms moved in every primitive cell, all in step, with the other atoms held, as a root mean square over sites and directions: Pb 69, Mo 383 and O 470. The root mean square of all the frequencies at Γ, with the three acoustic ones as zero, is 415 cm⁻¹."]}, "run_times": {"this_calculation": ["VASP, vdW-DF-cx forces in one displaced cell for Γ phonons, 10 runs (12 atoms, 75 k-points): 2.1 to 5.8 min each on 16 vCPUs, summing to 35 min."]}}